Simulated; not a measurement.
{"formula": "CuAuIn2", "space_group": "Amm2", "property": "electric field gradients and quadrupole couplings", "method": {"name": "r²SCAN", "program": "dft", "known_error": "These runs use's own PAW data, which differ from the ground state's."}, "notes": ["The gradients are for atoms at rest. Vzz is the tensor's principal value of largest size. A coupling is the size of eQVzz/h, for the isotope's tabulated quadrupole moment Q (Stone, IAEA, INDC(NDS)-0833, 2021). A site's number counts its element's sites in the structure's order.", "Spin–orbit coupling is left out, which can move the gradients at and beside Au and In. In our tests it moved some heavy elements' by next to nothing, and Bi's in Bi₂Se₃ by over half.", "At Cu, In1 and In2, a coarser mesh of k-points may change the gradient by up to a quarter, or by 0.04 × 10²¹ V/m² where it is small."], "structure": {"cell": {"a": 4.163, "b": 3.651, "c": 10.235}, "sites": [["Cu", "2a", 0, 0, 0], ["Au", "2b", 0.5, 0, 0.1593], ["In", "2a", 0, 0, 0.7386], ["In", "2b", 0.5, 0, 0.4364]], "relaxed_in": "r²SCAN", "starting_structure": "a calculated one from the Alexandria database"}, "values": {"sites": {"Cu": {"Vzz_1e21_V_per_m2": 3.6, "asymmetry": 0.05, "isotope": "63Cu", "quadrupole_coupling_size_MHz": 19.1, "highest_NQR_line_MHz": 9.58}, "Au": {"Vzz_1e21_V_per_m2": 18.3, "asymmetry": 0.1, "Vzz_axis": "along b", "isotope": "197Au", "quadrupole_coupling_size_MHz": 242, "highest_NQR_line_MHz": 121}, "In1": {"Vzz_1e21_V_per_m2": -5.2, "asymmetry": 0.78, "isotope": "115In", "quadrupole_coupling_size_MHz": 97.1, "highest_NQR_line_MHz": 15.4}, "In2": {"Vzz_1e21_V_per_m2": -3.8, "asymmetry": 0.59, "isotope": "115In", "quadrupole_coupling_size_MHz": 71.0, "highest_NQR_line_MHz": 11.5}}}, "ground_state": {"method": "r²SCAN", "program": "dft", "energy_above_hull_meV_per_atom": 116, "magnetic_order": "none"}, "notes_on_the_results": {"notes": ["By Löwdin's projections in the DFT code, Au's d orbitals hold 9.63 electrons, and dxy + dx²−y² − (dxz + dyz)/2 − dz² is −0.02, with z along the axis of Vzz. These counts move charge from anions to cations, so they compare only between sites with like neighbours, and to about 0.03 electron. A positive imbalance makes Vzz more positive, but uneven p orbitals, which aren't counted, often outweigh it.", "The gradient at Au is less sure than the known error says. Those of linear gold(I) were 11 to 38% too small, and those of square-planar gold(III) up to 1.9 mm/s off, most of all where the measured one is near zero.", "The remaining notes are on the crystal's structure and ground state.", "The crystal's relaxation began in space group Pm with 4 atoms in the primitive cell, and ended within 0.03 Å of the higher symmetry of space group Amm2."]}, "run_times": {"this_property": ["r²SCAN single point with electric field gradients (4 atoms, 12,958 k-points): 95 s on 16 vCPUs (Intel Xeon).", "r²SCAN single point with electric field gradients on a coarser k-mesh as a check (4 atoms, 4,928 k-points): 2.0 min on 4 vCPUs (Intel Xeon).", "r²SCAN single point (4 atoms, 2,808 k-points): 26 s on 16 vCPUs (AMD EPYC).", "Together these used 40 vCPU-minutes."]}}